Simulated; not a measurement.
{"formula": "Zn3WN4", "space_group": "Pmn2_1", "property": "dielectric response", "method": {"name": "r²SCAN perturbation theory, at 0 K", "program": "dft", "known_error": "In our tests against measurements, in r²SCAN, electronic permittivities over 5, in transition metals' compounds, were typically 16% too high (12 crystals), and static ones under 20 in those compounds were 13% off (10, mostly measured at room temperature)."}, "notes": ["The indices and the reflectance, at normal incidence, hold well below the gap and above the vibrations, and the polarisability is by Clausius and Mossotti's relation. A single permittivity is a mean over directions, and the single index and the reflectance follow from the mean electronic permittivity. The principal indices are listed lowest first, and the birefringence is their spread.", "Tensors have x along a and y in the plane of a and b, and a Born tensor is that of the atom at its site's listed position, with a row for each direction of the field. An element's sites are numbered in the structure's order.", "The listed frequencies are harmonic, at Γ and transverse, with each degenerate set given once. Stability away from Γ wasn't calculated.", "The static permittivity is for a cell that keeps its shape, so it leaves out any part from a piezoelectric strain.", "The values leave out spin–orbit coupling.", "The remaining notes are on the crystal's structure and ground state.", "The gap in r²SCAN is typically 20 to 30% too narrow, by our tests."], "structure": {"cell": {"a": 6.514, "b": 5.635, "c": 5.308}, "sites": [["Zn", "2a", 0, 0.1676, 0], ["Zn", "4b", 0.2486, 0.3324, 0.4992], ["W", "2a", 0, 0.83, 0.4999], ["N", "2a", 0, 0.1433, 0.6162], ["N", "2a", 0, 0.8292, 0.1496], ["N", "4b", 0.2366, 0.6735, 0.6158]], "relaxed_in": "r²SCAN", "starting_structure": "a calculated one from the Materials Project"}, "values": {"static_permittivity": 12.3, "electronic_permittivity": 6.34, "ionic_permittivity": 5.98, "refractive_index": 2.52, "principal_refractive_indices": [2.478, 2.506, 2.572], "birefringence": 0.094, "reflectance_below_the_gap": 0.186, "electronic_polarisability_Å3_per_formula_unit": 14.9, "static_permittivity_tensor": [[11.9, 0, 0], [0, 11.4, 0], [0, 0, 13.7]], "electronic_permittivity_tensor": [[6.28, 0, 0], [0, 6.14, 0], [0, 0, 6.62]], "born_charges_e": [{"site": "Zn1", "mean": 2.17, "tensor": [[2.61, 0, 0], [0, 1.61, 0.14], [0, -0.52, 2.3]]}, {"site": "Zn2", "mean": 2.2, "tensor": [[1.88, -0.18, -0.3], [0.32, 2.45, 0.05], [0.36, -0.25, 2.27]]}, {"site": "W", "mean": 3.79, "tensor": [[3.84, 0, 0], [0, 3.36, 0], [0, 0.05, 4.18]]}, {"site": "N1", "mean": -2.49, "tensor": [[-1.64, 0, 0], [0, -3.74, -0.72], [0, -0.86, -2.08]]}, {"site": "N2", "mean": -2.6, "tensor": [[-1.62, 0, 0], [0, -1.39, -0.01], [0, -0.05, -4.77]]}, {"site": "N3", "mean": -2.64, "tensor": [[-3.47, 1.16, -0.77], [0.73, -2.37, 0.38], [-0.77, 0.36, -2.08]]}], "infrared_active_frequencies_cm-1": [109, 127, 132, 137, 142, 150, 167, 170, 171, 176, 198, 203, 217, 219, 225, 231, 417, 436, 444, 447, 450, 452, 485, 503, 515, 526, 529, 532, 694, 716, 729, 756, 766, 886, 889], "permittivity_that_each_adds": [0.0, 0.0, 0.02, 0.02, 0.01, 0.17, 0.14, 0.04, 0.04, 0.31, 0.32, 0.57, 0.23, 0.55, 0.06, 0.0, 0.0, 0.01, 0.41, 0.69, 0.46, 0.0, 0.01, 0.01, 0.19, 0.02, 0.03, 0.01, 0.69, 0.0, 0.62, 0.23, 0.15, 0.0, 0.0], "other_optical_frequencies_cm-1": [103, 109, 135, 173, 204, 408, 439, 488, 523, 744], "highest_polar_longitudinal_frequency_cm-1": 890}, "ground_state": {"method": "r²SCAN", "program": "dft", "energy_above_hull_meV_per_atom": 0, "magnetic_order": "none"}, "notes_on_the_results": {"notes": ["Of the 5.98 that the ions add to the mean permittivity, 0.69 comes from the vibration at 694 cm⁻¹ (kinetic energy 91% N), 0.69 from that at 447 cm⁻¹ (90% N) and 0.62 from that at 729 cm⁻¹ (92% N). The lowest vibration that adds 0.1 or more is at 150 cm⁻¹ (78% Zn and 18% W), and adds 0.17. The polar vibrations' mean frequency, weighted by what each adds and taken over inverse squares, is 279 cm⁻¹.", "The lowest optical vibration's kinetic energy is 48% W and 42% Zn, and the highest one's 100% N."]}, "run_times": {"this_property": ["r²SCAN DFPT Γ-point phonons, permittivity and Born charges with their ground state (16 atoms, 48 k-points, 288-point k-mesh for the field's response in a reduced basis): 4.0 min on 16 vCPUs (AMD EPYC)."]}}